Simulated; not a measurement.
{"formula": "Hf3FePt12", "space_group": "P4/mmm", "property": "magnetic ground state among collinear orders", "method": {"name": "r²SCAN", "program": "dft", "known_error": "On metals of V to Ni other than oxides and halides in our tests, it told rightly whether a magnet has a net moment or is an antiferromagnet in 82 of 96, made strong magnets' net moments 14% too large on average, and gave moments to 13 of 22 that have no magnetic order. Its competing phases and elements may have used any of our builds. Put on one zero, their energies agreed within 0.13 meV per atom in nine of ten, but about one magnetic run in fifty ended in another state."}, "notes": ["The moments are spins alone, and a site's is that within a sphere whose radius is about 0.4 of its atom's shortest bond.", "A label such as Pt5 counts that element's sites, in the structure's order.", "The values with spin–orbit coupling rest on a further run, with no atom moved and the spins started along c. All the others leave it out.", "Plain r²SCAN's moments in the antiferromagnetic metals that we tested were about right where the measured ones are large, but 1 to 2 μB too high where those are about 2 μB or less. Plain r²SCAN also gives moments, small or large, to many metals that have no magnetic order."], "caution": "Some of these results are doubtful; see the notes after them.", "values": {"magnetic_order": "antiferromagnetic", "kind_of_order_is_decided_in_this_method": true, "net_moment_μB_per_formula_unit": 0.0, "site_moments_μB": {"Fe": [3.68, -3.68], "Pt5": [0.05, -0.05, 0.0]}, "with_spin_orbit": {"sizes_of_spin_moments_μB": {"Fe": 3.67}}, "without_it_on_the_same_k_points": {"sizes_of_spin_moments_μB": {"Fe": 3.68}}, "list_of_orders": [{"order": "the ground state's order (spins opposed in half of the Fe–Fe pairs at 3.99 Å and all at 15.86 Å)", "energy_meV_per_magnetic_atom": -37}, {"order": "spins opposed in half of the Fe–Fe pairs at 3.99 Å and none at 15.86 Å", "energy_meV_per_magnetic_atom": -36}, {"order": "spins opposed in none of the Fe–Fe pairs at 3.99 Å and all at 15.86 Å", "energy_meV_per_magnetic_atom": -3.5}, {"order": "parallel spins", "energy_meV_per_magnetic_atom": 0}, {"order": "spins opposed in all of the Fe–Fe pairs at 3.99 Å and none at 15.86 Å", "energy_meV_per_magnetic_atom": 26}]}, "structure": {"cell": {"a": 3.982, "c": 15.885}, "sites": [["Hf", "1a", 0, 0, 0], ["Hf", "2g", 0, 0, 0.2559], ["Fe", "1b", 0, 0, 0.5], ["Pt", "1c", 0.5, 0.5, 0], ["Pt", "1d", 0.5, 0.5, 0.5], ["Pt", "2h", 0.5, 0.5, 0.2525], ["Pt", "4i", 0, 0.5, 0.1264], ["Pt", "4i", 0, 0.5, 0.3792]], "relaxed_in": "r²SCAN", "starting_structure": "a calculated one from the Alexandria database"}, "ground_state": {"method": "r²SCAN", "program": "dft", "energy_above_hull_meV_per_atom": 0}, "notes_on_the_results": {"notes": ["By their coarse meshes of k-points, the list's energies can be several meV off.", "Spins are opposed in half of the Fe–Fe pairs at 3.98 Å and in all at 5.63 Å. The spins form alternating (101) layers, 3.9 Å apart.", "This is the lowest state found from eight collinear starts. The list's distances and energies, per Fe, are from rougher runs with fewer k-points, on the structure relaxed from parallel spins. With the two compared states relaxed and with the full k-points, this state lies 38 meV per Fe below parallel spins. The list leaves out further states, from +27 up."]}}